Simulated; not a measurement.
{"formula": "BaIrCu2", "space_group": "R3m", "property": "electric field gradients and quadrupole couplings", "method": {"name": "r²SCAN", "program": "dft", "known_error": "These runs use's own PAW data, which differ from the ground state's."}, "notes": ["The gradients are for atoms at rest. Vzz is the tensor's principal value of largest size. A coupling is the size of eQVzz/h, for the isotope's tabulated quadrupole moment Q (Stone, IAEA, INDC(NDS)-0833, 2021). A site's number counts its element's sites in the structure's order.", "Spin–orbit coupling is left out, which can move the gradients at and beside Ir. In our tests it moved some heavy elements' by next to nothing, and Bi's in Bi₂Se₃ by over half.", "At Ba, Cu1 and Cu2, a coarser mesh of k-points may change the gradient by up to a quarter, or by 0.04 × 10²¹ V/m² where it is small."], "values": {"sites": {"Ba": {"Vzz_1e21_V_per_m2": -14.6, "asymmetry": 0.0, "isotope": "137Ba", "quadrupole_coupling_size_MHz": 83.1, "highest_NQR_line_MHz": 41.6}, "Ir": {"Vzz_1e21_V_per_m2": 25.5, "asymmetry": 0.0, "Vzz_axis": "along c", "isotope": "191Ir", "quadrupole_coupling_size_MHz": 502, "highest_NQR_line_MHz": 251}, "Cu1": {"Vzz_1e21_V_per_m2": 3.3, "asymmetry": 0.0, "isotope": "63Cu", "quadrupole_coupling_size_MHz": 17.6, "highest_NQR_line_MHz": 8.79}, "Cu2": {"Vzz_1e21_V_per_m2": 7.33, "asymmetry": 0.0, "isotope": "63Cu", "quadrupole_coupling_size_MHz": 39.0, "highest_NQR_line_MHz": 19.5}}}, "structure": {"cell": {"a": 4.317, "c": 16.316}, "sites": [["Ba", "3a", 0, 0, 0], ["Ir", "3a", 0, 0, 0.1823], ["Cu", "3a", 0, 0, 0.5062], ["Cu", "3a", 0, 0, 0.82]], "relaxed_in": "r²SCAN", "starting_structure": "a calculated one from the Alexandria database"}, "ground_state": {"method": "r²SCAN", "program": "dft", "energy_above_hull_meV_per_atom": 71, "magnetic_order": "none"}, "notes_on_the_results": {"notes": ["By Löwdin's projections in the DFT code, Ir's d orbitals hold 8.34 electrons, and dxy + dx²−y² − (dxz + dyz)/2 − dz² is −0.20, with z along the axis of Vzz. These counts move charge from anions to cations, so they compare only between sites with like neighbours, and to about 0.03 electron. A positive imbalance makes Vzz more positive, but uneven p orbitals, which aren't counted, often outweigh it.", "The gradient at Ir is less sure than the known error says."]}, "run_times": {"this_property": ["r²SCAN single point with electric field gradients (4 atoms, 12,544 k-points): 4.0 min on 4 vCPUs (Intel Xeon).", "r²SCAN single point with electric field gradients on a coarser k-mesh as a check (4 atoms, 5,324 k-points): 86 s on 4 vCPUs (Intel Xeon).", "r²SCAN single point (4 atoms, 2,560 k-points): 66 s on 4 vCPUs (Intel Xeon).", "Together these used 26 vCPU-minutes."]}}